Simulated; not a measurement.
{"formula": "Sr2AlNbO6", "space_group": "Fm-3m", "property": "relaxed structure and ground state", "method": {"name": "PBE+D3", "program": "dft", "in_general": "The crystal is relaxed with density functional theory in a plane-wave PAW code, using PBE+D3, with spin. That is PBE, a GGA functional, with the D3(BJ) correction for dispersion forces. DFT starts from a learned potential's guess (PET-MAD or PET-OMat) where that lies near the starting structure, and from the starting structure too where the guess goes far. A few collinear magnetic orders are tried wherever a moment survives, and the relaxation keeps the starting symmetry unless such an order lowers it. All this is at 0 K, for perfectly ordered crystals, without zero-point energy, spin–orbit coupling or a Hubbard U."}, "values": {"volume_Å3_per_atom": 11.85, "density_g_per_cm3": 5.48, "formation_energy_eV_per_atom": -3.087, "band_gap_eV": 3.06, "least_direct_gap_eV": 3.06, "magnetic_order": "none"}, "structure": {"cell": {"a": 7.796}, "sites": [["Sr", "8c", 0.25, 0.25, 0.25], ["Al", "4a", 0, 0, 0], ["Nb", "4b", 0.5, 0.5, 0.5], ["O", "24e", 0.2455, 0, 0]], "relaxed_in": "PBE+D3", "starting_structure": "a calculated one from the Materials Cloud three-dimensional crystals database, as copied in the data set Massive Atomic Diversity", "before_relaxation": {"space_group": "Fm-3m", "cell": {"a": 7.768}, "sites": [["Sr", "8c", 0.25, 0.25, 0.25], ["Al", "4a", 0, 0, 0], ["Nb", "4b", 0.5, 0.5, 0.5], ["O", "24e", 0.2455, 0, 0]]}}, "notes_on_the_results": {"notes": ["Relaxed Sr₂AlNbO₆: space group Fm-3m, 10 atoms in the primitive cell, 11.85 Å³ per atom, 5.48 g/cm³", "Neighbours: Sr has 12 O at 2.76 Å [SrO₁₂ cuboctahedron]. Al has 6 O at 1.91 Å [AlO₆ octahedron]. Nb has 6 O at 1.98 Å [NbO₆ octahedron]. O has 1 Al at 1.91 Å, 1 Nb at 1.98 Å (Al–O–Nb 180°) and 4 Sr at 2.76 Å. The shortest Sr–Al distance is 3.38 Å, Sr–Nb 3.38 Å, Sr–Sr 3.90 Å and Al–Nb 3.90 Å.", "Formation energy: −3.087 eV per atom, from fcc Sr (space group Fm-3m), fcc Al (space group Fm-3m), bcc Nb (space group Im-3m) and O₂ molecules.", "Magnetism: no moments survive from a start with parallel spins.", "Band gap (PBE+D3): 3.06 eV, direct, at Γ."]}, "run_times": {"this_calculation": ["PBE+D3 single point, 2 runs (10 atoms): 3 s (4×4×4 k-mesh, spin-polarised) and 3 s (7×7×7 k-mesh) on 4 vCPUs (AMD EPYC).", "PBE+D3 relaxation (10 atoms, 4×4×4 k-mesh, 4 steps): 3 s on 4 vCPUs (AMD EPYC).", "PBE+D3 single point with band energies, 2 runs (10 atoms, 4×4×4 k-mesh): 3 s (bands at 32 k-points) and 3 s (bands at 2 k-points) on 4 vCPUs (AMD EPYC).", "s-dftd3, D3 dispersion energies at several volumes (10 atoms): 1 s on 4 vCPUs (AMD EPYC).", "Together these used 64 vCPU-seconds."]}}